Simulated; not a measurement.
{"fragment": "HCOO", "formula": "CHO2", "covered_by": "N(CH3)2*, 3 in the cell, or 2.7 a nm²", "face": "Mo(110)", "about": "Part of a network of reactions for the thermal atomic layer deposition of Mo on itself. The slab was cut from the crystal at rev-vdW-DF2's lattice (a = 3.149 Å), and is 6.7 Å thick, with its lowest 50% of atoms held. In rev-vdW-DF2's tests of this slab with Cl, CO and an adatom, a finer k-mesh than the energies' moved an energy of adsorption by up to 0.03 eV (1.5%), a wider cell (where the site was the same) by 0.02 eV (0.8%), and more held layers by 0.02 eV (0.9%), where the percentages are of those energies' mean size. ", "method": "Plane-wave PAW DFT in our DFT code. rev-vdW-DF2 made the structures and vibrations, from starts that learned potentials proposed, and r²SCAN+rVV10, optB88-vdW and RPBE are single points on those structures. optB88-vdW is close kin to rev-vdW-DF2, so their agreement shows little. RPBE has no dispersion, so it binds large fragments too weakly, to the slab and to each other. A star marks what is adsorbed. Energies are electronic, with no zero-point energy unless they say so. PET-MAD ran with D3 dispersion. The slab is Mo64, with its lowest 32 atoms held, in a cell of 1.12 nm² by 22.5 Å, with a dipole correction. Its k-mesh is 2×2 shifted for structures and 3×3 for energies, which are extrapolated from a Gaussian smearing of 0.2 eV. Each energy had a search for lower electronic states. rev-vdW-DF2's also tested for a magnet, and the other methods have spin only where it found one. In a bond or a structure the slab's atoms are marked (s) and the layer's (l), and z is from the slab's highest atom under the layer alone. Atoms count as bonded within 1.22 times the sum of their covalent radii plus 0.1 Å, and hollows of different stacking aren't told apart. Wavenumbers are with the slab held still, so by the reduced mass the stretch of a bond to one of its atoms is too low, by up to about half where that atom is much the lighter. The layer is held still too, so the stretch of a heavy atom's bond to one of its light atoms can be several times too low. The layer's copies are spectators, and whatever the equation names is added to them. Every structure has that same count, which stay whole on the slab but are arranged anew, and its energy is taken against the layer alone, as its own search arranged it, which needn't be the lowest way. What is added can squeeze the spectators into the rest of a small cell, which can cost more than on a wide face at this coverage. Only a metal atom that is added, bare or in a complex, may bond to spectators, and not if one of its ligands is their like. Any other bond to one counts as another species, and so as another step. Whether such a layer would form, or last at a process's temperature, isn't tested here.", "the_layer_alone_in_rev-vdW-DF2": {"copies_by_their_bonds": {"N to 2 Mo": 3}}, "known_errors": ["Against 9 binding energies of H, O and small molecules on Ru, Rh and Ir, derived from measurements, the mean absolute error was 0.33 eV (29% of the mean size) in rev-vdW-DF2, 0.49 (43%) in r²SCAN+rVV10, 0.33 (29%) in optB88-vdW and 0.29 (25%) in RPBE. In rev-vdW-DF2, all of them were too strong. RPBE's error is mostly that of NH₃ and two alkanes, which it binds too weakly or not at all. In rev-vdW-DF2, 7 differences between them of over 0.2 eV (0.61 on average) were 25% off, and 100% had the right sign. So rev-vdW-DF2 missed our pass mark (0.2 eV and 25%, with differences under 50% off and 85% right in sign). Trends between faces are barely tested. No measured case had a halogen, a precursor or a large ligand, or was on Mo or a compound.", "That check is of clean faces. Among spectators only two values were checked, water's binding among O on Ru and CO's barrier to burning among O on Rh (with 0.44 of a layer, against the measured 0.5), and the mean absolute error was 0.18 eV (20% of the mean size) in rev-vdW-DF2, 0.33 (37%) in r²SCAN+rVV10, 0.18 (21%) in optB88-vdW and 0.27 (30%) in RPBE. These are too few for a pass.", "A lower arrangement may exist. A fragment that is no step's reactant has seldom had such a start.", "Of 161 random states and tops on covered faces, a search twice as long from another seed found one lower by over 0.1 eV for 29 (18%), by 1.12 eV at most, and only a higher one for 25. It found one for 1 of the 2 that had none.", "In 14 random cases with no spin in the narrower cells, VASP's r²SCAN+rVV10 gave the saddles' heights over their two ends within 0.008 eV of this program's on average (1.0% of their mean size), and 0.04 eV at worst."], "search": "The learned potential PET-MAD relaxed 72 starts, and then 32 changes to the lowest. Another learned potential relaxed the lowest again. DFT relaxed 5 of the proposed structures.", "reaction": "2 H2O(g) + CH4(g) → HCOO* + 3.5 H2(g)", "its_energy_eV": {"covered": {"rev-vdW-DF2": -0.27, "r²SCAN+rVV10": -0.22, "optB88-vdW": -0.39, "RPBE": 0.93, "range": "1.32 eV, 292% of their mean size (0.17 eV without RPBE)", "signs": "differ, but only by RPBE's"}, "clean": {"rev-vdW-DF2": -0.16, "r²SCAN+rVV10": -0.11, "optB88-vdW": -0.26, "RPBE": 0.98}}, "rise_from_the_clean_face_eV": {"rev-vdW-DF2": -0.11, "r²SCAN+rVV10": -0.12, "optB88-vdW": -0.13, "RPBE": -0.05, "range": "0.08 eV, 78% of their mean size (0.02 eV without RPBE)", "signs": "agree"}, "in_rev-vdW-DF2": {"bonded": "O to 2 Mo (×2); C to 2 Mo", "bonded_on_the_clean_face": "O to 2 Mo (×2); C to 2 Mo", "bonds_to_the_slab_Å": {"O1–Mo(s)": [2.14, 2.23], "C2–Mo(s)": [2.29, 2.51], "O4–Mo(s)": [2.17, 2.21]}, "own_bonds_Å": {"O1–C2": 1.37, "C2–H3": 1.1, "C2–O4": 1.38}, "bader_charge_e": -1.33, "bader_charges_e": {"O1": -1.1, "C2": 0.82, "H3": 0.05, "O4": -1.11}, "work_function_eV": {"the_layer_alone": 3.48, "with_it": 3.4}, "wavenumbers_cm-1": "150 210 246 342 378 473 586 817 1040 1068 1281 2983", "to_the_nearest_spectators_Å": ["O1–N(l) 3.02", "O4–H(l) 3.05", "O1–H(l) 3.26"], "structure_Å": "O1 0.00 0.00 1.67; C2 -1.23 0.57 1.83; H3 -1.30 1.20 2.73; O4 -2.34 -0.22 1.64; Mo(s) 0.70 -1.42 0.10; Mo(s) -0.17 1.21 -0.09; Mo(s) -2.88 1.11 0.02; Mo(s) -1.99 -1.49 -0.13; N(l) 1.22 -2.76 1.78; H(l) -4.97 -1.73 1.99; H(l) 2.83 1.59 2.04"}, "run_times": ["a search for a fragment's layers with the learned potential PET-MAD (136 atoms): 2,316 s on 16 vCPUs (AMD EPYC).", "anneals by molecular dynamics, and relaxations with a learned potential, and not DFT (91 atoms): 99 s on one shared H100.", "relaxations with a learned potential, and not DFT, 2 runs (91 to 95 atoms): 2 s each on one shared H100.", "rev-vdW-DF2 relaxation of a slab in our DFT code, 9 runs (91 to 95 atoms): 56 to 150 s each on 16 vCPUs (AMD EPYC, Intel Xeon).", "rev-vdW-DF2 single point on a slab in our DFT code, with a search for lower electronic states, 4 runs (91 to 95 atoms): 29 to 574 s each on 16 vCPUs (AMD EPYC, Intel Xeon).", "a search for a fragment's poses with the learned potential PET-MAD (68 atoms): 319 s on 16 vCPUs (AMD EPYC).", "a search for a fragment's poses among spectators with the learned potential PET-MAD (95 atoms): 371 s on 16 vCPUs (AMD EPYC).", "r²SCAN+rVV10 single point on a slab in our DFT code, with a search for lower electronic states, 2 runs (91 to 95 atoms): 290 to 415 s each on 16 vCPUs (Intel Xeon).", "optB88-vdW single point on a slab in our DFT code, with a search for lower electronic states, 2 runs (91 to 95 atoms): 137 to 173 s each on 16 vCPUs (Intel Xeon).", "RPBE single point on a slab in our DFT code, with a search for lower electronic states, 2 runs (91 to 95 atoms): 34 to 36 s each on 16 vCPUs (AMD EPYC).", "rev-vdW-DF2 force constants of an adsorbate by finite differences in our DFT code (95 atoms): 544 s on 16 vCPUs (AMD EPYC)."]}